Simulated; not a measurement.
{"formula": "Fe2GaAl", "space_group": "I4/mmm", "property": "magnetic ground state among collinear orders", "method": {"name": "r²SCAN", "program": "dft", "known_error": "On metals of V to Ni other than oxides and halides in our tests, it told rightly whether a magnet has a net moment or is an antiferromagnet in 82 of 96, made strong magnets' net moments 14% too large on average, and gave moments to 13 of 22 that have no magnetic order. Its competing phases and elements may have used any of our builds. Put on one zero, their energies agreed within 0.13 meV per atom in nine of ten, but about one magnetic run in fifty ended in another state."}, "notes": ["The moments are spins alone, and a site's is that within a sphere whose radius is about 0.4 of its atom's shortest bond.", "r²SCAN puts the magnetic metals Cr, Fe and Co too low in energy beside many of their compounds, so one that has been made can seem unstable, most of all where that element is among its competing phases.", "Plain r²SCAN's moments in the antiferromagnetic metals that we tested were about right where the measured ones are large, but 1 to 2 μB too high where those are about 2 μB or less. Plain r²SCAN also gives moments, small or large, to many metals that have no magnetic order."], "caution": "Some of these results are doubtful; see the notes after them.", "structure": {"cell": {"a": 4.397, "c": 5.322}, "sites": [["Fe", "4d", 0, 0.5, 0.25], ["Ga", "2a", 0, 0, 0], ["Al", "2b", 0, 0, 0.5]], "relaxed_in": "r²SCAN", "starting_structure": "a calculated one from the Alexandria database"}, "values": {"magnetic_order": "antiferromagnetic", "kind_of_order_is_decided_in_this_method": true, "net_moment_μB_per_formula_unit": 0.0, "site_moments_μB": {"Fe": [2.47, -2.47]}, "list_of_orders_from_another_structure_or_filling": [{"order": "the ground state's order (spins opposed in 2/3 of the Fe–Fe pairs at 2.93 Å)", "energy_meV_per_magnetic_atom": -146}, {"order": "spins opposed in 1/3 of the Fe–Fe pairs at 2.93 Å", "energy_meV_per_magnetic_atom": -51}, {"order": "spins opposed in half of the Fe–Fe pairs at 2.93 Å", "energy_meV_per_magnetic_atom": -13.8}, {"order": "spins opposed in all of the Fe–Fe pairs at 2.93 Å", "energy_meV_per_magnetic_atom": -10.8}, {"order": "parallel spins", "energy_meV_per_magnetic_atom": 0}]}, "ground_state": {"method": "r²SCAN", "program": "dft", "energy_above_hull_meV_per_atom": 80}, "notes_on_the_results": {"notes": ["By their coarse meshes of k-points, the list's energies can be several meV off.", "The runs in the list of orders had another structure, spin state or filling of the orbitals than the ground state, so their energies don't measure the coupling of its spins.", "In a separate calculation of its elastic constants at 0 K, a strain lowered the structure's energy, so it came out mechanically unstable. These values are for it undistorted.", "The crystal's relaxation began in space group Fm-3m with 4 atoms in the primitive cell, and didn't keep that symmetry.", "Another structure of this formula, one built by analogy with a form of Co₂GaAl, in space group P4/mmm, lies 6 meV per atom below the crystal.", "Spins are parallel out to 2.66 Å, and opposed in all of the Fe–Fe pairs at 3.11 Å and in all at 4.09 Å. The spins form alternating (100) layers, 2.2 Å apart. In the usual cubic axes of the undistorted crystal, they are (110) layers.", "This is the lowest state found from 12 collinear starts. The list's distances and energies, per Fe, are from rougher runs with fewer k-points, on the structure to which parallel spins first relaxed. With the two compared states relaxed and with the full k-points, this state lies 124 meV per Fe below parallel spins. The list leaves out the state without moments, which lies at +230.", "Parallel spins gain 125 meV per Fe by a distortion that changes the crystal's symmetry, to which an opposed order led, and the comparison allows for that."]}}